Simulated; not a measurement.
{"formula": "CaRhSn2", "space_group": "Cmcm", "property": "phonon-limited electrical resistivity", "method": {"name": "Harmonic phonons and their coupling to the electrons by linear response in PBEsol, with spin–orbit coupling, and then the Boltzmann equation, whose result our own script scales to the converged plasma energy", "program": "dft", "known_error": "In our tests on 16 heavy metals it gave 0.6 to 1.3 times the measured resistivities, and typically 0.85 times."}, "notes": ["The mesh of phonons stands for a supercell 13 Å wide. The electrons' smearing of 0.4 eV, with which the phonons were calculated, can hide a weak charge-density wave. For the sums over the Fermi surface, the phonons and their coupling were interpolated onto a much denser mesh.", "The resistivity that is given without an axis is the inverse of the conductivity's mean over directions, the mean free path is a mean too, and the plasma energy a root mean square.", "In our tests on 19 superconductors, which were without spin–orbit coupling, λ in PBEsol missed the value inferred from experiment by a factor of 1.4 on average.", "It's in PBEsol since we don't run r²SCAN's linear response with spin–orbit coupling."], "caution": "Some of these results are doubtful; see the notes after them.", "values": {"resistivity_300K_microohm_cm": 20, "resistivity_by_axis_300K_microohm_cm": {"a": 15, "b": 27, "c": 23}, "resistivity_rise_300K_percent_per_K": 0.35, "resistivity_77K_microohm_cm": 3.7, "resistivity_of_8nm_wire_along_best_of_three_axes_300K_microohm_cm": 30, "current_weighted_mean_free_path_300K_nm": 9.9, "drude_lifetime_300K_fs": 15, "electronic_thermal_conductivity_by_wiedemann_franz_300K_W_per_m_K": 36, "plasma_energy_eV": 4.0, "plasma_energy_by_axis_eV": {"a": 4.7, "b": 3.6, "c": 3.7}, "root_mean_square_fermi_speed_1e6_m_per_s": 0.6, "states_of_both_spins_at_fermi_level_per_eV_per_atom": 0.38, "electron_phonon_coupling_lambda": 0.28, "transport_electron_phonon_coupling": 0.28, "phonon_energy_below_which_half_of_the_transport_coupling_lies_meV": 13, "phonon_energy_below_which_half_of_the_resistivity_at_77K_lies_meV": 12}, "structure": {"cell": {"a": 4.374, "b": 10.904, "c": 7.451}, "sites": [["Ca", "4c", 0, 0.0665, 0.25], ["Rh", "4c", 0, 0.7905, 0.25], ["Sn", "8f", 0, 0.3545, 0.0476]], "relaxed_in": "r²SCAN", "starting_structure": "a calculated one from the Materials Project"}, "ground_state": {"method": "r²SCAN", "program": "dft", "energy_above_hull_meV_per_atom": 0, "magnetic_order": "none"}, "notes_on_the_results": {"notes": ["The values aren't for the structure given, but for the one to which it relaxes again in PBEsol without spin–orbit coupling, where its volume is 2.3% smaller.", "In μΩ cm, the resistivity is 1207 times the transport coupling, λ_tr, over the square of the plasma energy in eV, times 0.97 for how fully 300 K excites the phonons, and times 0.99 for the rest: the current favours the states that scatter least, and the bands change within kT of the Fermi level. The rise with temperature and the value at 77 K are by Ziman's formula, which at 77 K lay 10 to 80% above the full Boltzmann equation in our tests.", "The wire is a square one along a, the best of three directions at right angles, whose walls scatter every electron diffusely. Wires in other directions may differ: in our two tests on cubic metals, they gave up to 7% more in NiAl, and about twice as much in ReO₃.", "The mean free path isn't scaled to the converged plasma energy, and its convergence with the mesh for the Fermi surface wasn't checked. With an eighth of the points on the mesh for the Fermi surface, the resistivity comes out within 1%, and the wire's differs by 1%. The full mesh's density of states is within 3% of the converged one. The phonons' own mesh wasn't refined. At q = (0, 0, 0.5), q = (0, 1, 0.5) and q = (0.5, 0.5, 0) in the reciprocal axes of the cell that is given, where a distortion would double the primitive cell, the phonons are merely interpolated, so an instability there could be missed."]}, "run_times": {"this_property": ["PBEsol single point, 2 runs (8 atoms): 10 s (72 k-points) and 11 s (540 k-points) on 4 vCPUs.", "PBEsol relaxation (8 atoms, 240 k-points, 7 steps): 18 s on 4 vCPUs (Intel Xeon 6975P-C).", "PBEsol+SOC DFPT electron–phonon coupling with its ground state, Boltzmann resistivity and Eliashberg equations (8 atoms, 324 k-points, 12-point q-mesh, 6,144-point fine k- and q-mesh): 4.2 h on 60 vCPUs (Intel Xeon).", "Together these used 251 vCPU-hours."]}}